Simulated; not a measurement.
{"formula": "Rb4GaCl5", "space_group": "I4", "property": "refractive index and optical absorption", "method": {"name": "r²SCAN+rVV10 by independent particles, moved to HSE06's gap, without excitons, local fields, phonons or spin–orbit coupling", "program": "dft", "known_error": "In our tests on 54 crystals with direct gaps over 1.2 eV, it missed the refractive index measured below the gap by 3% on average, while Abbe numbers were about a quarter too high, and absorption near the edge was often only half the measured."}, "notes": ["The onsets rest on HSE06's gap, which is too narrow in such halides, and leave out excitons, which lower a real edge and so take back part of that error. In our tests on five, that gap lay from 1.5 eV under the measured edge of absorption to 0.3 above it.", "Coordinates of k are in the reciprocal axes of the conventional cell.", "The remaining notes are on the crystal's structure and ground state.", "The gap of a halide in r²SCAN+rVV10 is typically 25 to 35% too narrow, by our tests."], "values": {"refractive_index_at_long_wavelengths": 1.67, "electronic_permittivity": 2.78, "refractive_index_at_589_nm": 1.7, "refractive_index_at_589_nm_by_polarisation": {"across c": 1.7, "along c": 1.71}, "birefringence_at_long_wavelengths": 0.009, "birefringence_at_589_nm": 0.011, "abbe_number": 27, "onset_of_direct_absorption_at_1_per_μm_eV": 4.82, "onset_above_band_gap_eV": 0.02, "onset_of_direct_absorption_at_10_per_μm_eV": 4.82, "direct_absorption_at_589_nm_per_μm": 0, "efficiency_of_an_ideal_solar_cell_0.5_μm_thick_by_direct_absorption_percent": 0.0}, "structure": {"cell": {"a": 10.108, "c": 6.509}, "sites": [["Rb", "8c", 0.097, 0.2948, 0], ["Ga", "2a", 0, 0, 0.5261], ["Cl", "2a", 0, 0, 0.143], ["Cl", "8c", 0.0946, 0.2916, 0.5003]], "relaxed_in": "r²SCAN+rVV10", "starting_structure": "a calculated one from the Alexandria database"}, "ground_state": {"method": "r²SCAN+rVV10", "program": "dft", "energy_above_hull_meV_per_atom": 73, "magnetic_order": "none"}, "notes_on_the_results": {"notes": ["Every transition is moved up by 0.58 eV, which makes the least direct gap 4.82 eV, as in HSE06. That is also its band gap, to within 0.02 eV.", "The transition across r²SCAN+rVV10's least direct gap, at the zone-boundary point k = (0.5, 0, 0.5), is allowed: its Kane energy 2|p|²/m is 2.76 eV, as a mean over polarisations (0.24 across c and 7.8 along c).", "Up to 12 eV, the mean ε₂, smoothed by 0.1 eV, has peaks of 3.0 at 5.4 eV, 3.6 at 6.9 eV and 2.7 at 9.3 eV."]}, "run_times": {"this_property": ["HSE06 single point with band energies (10 atoms, 3×3×3 k-mesh, bands at 4 k-points): 26 s on 16 vCPUs (Intel Xeon).", "r²SCAN+rVV10 single point with independent-particle optics (10 atoms, 48 k-points, 12-point k-mesh for the optics, 100 bands, k·p interpolation between the k-points): 51 s on 4 vCPUs (Intel Xeon).", "r²SCAN+rVV10 single point with independent-particle optics (10 atoms, 48 k-points, 1 k-point for the optics, 28 empty bands): 65 s on 4 vCPUs (Intel Xeon).", "Together these used 15 vCPU-minutes."]}}